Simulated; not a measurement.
{"formula": "LaNi4Zn8", "space_group": "I4/mmm", "property": "orbital make-up of the electronic states", "method": {"name": "r²SCAN, with Löwdin's projections of the states", "program": "our DFT code", "known_error": "In our tests on 61 crystals, our DFT code and VASP agreed within 0.05 eV on a centre and 1 point on a share nine times in ten, but another choice of orbitals often changes a share by 10 to 60% of itself, and typically moves a centre by 0.1 eV, or by 0.3 for an early metal's d and 0.7 for a metal's p."}, "notes": ["Our DFT code projects the states on free atoms' orbitals, made orthogonal by Löwdin's method, and our own script averages over energy, so counts and shares are approximate.", "A shell's centre is the mean energy of the middle 80% of its filled states, over all its element's atoms, and its marks are the means around their 10% and 90% points. Its count includes its share of the bonds, so a formally empty shell has one too.", "In our tests against measurement (in arXiv:1505.05245 and arXiv:2007.11150), r²SCAN put the d states of Zn and Cd 1.6 to 3.2 eV too high.", "Energies are from the Fermi level, and states are counted down to −12 eV, or −17 for La 5d and Zn 3d. A shell may have gaps between its marks, so its centre is a mean and needn't be a level. Weight in a distant band can pull a mark far out, and the centre too.", "Densities of states are of both spins, and are converged to about 5%, except beside narrow peaks and in dips. Those at the Fermi level are averaged over about 0.1 eV, so beside a steep edge they take in its tail.", "The d shell of La is wide enough to take in part of the neighbours' states, so its weight in the filled states and at the Fermi level can be too high.", "The f shell of La is empty in the free atom, so its count is mixed in from other states, and its weight in the filled states and at the Fermi level depends much on the projection."], "caution": "Some of these results are doubtful; see the notes after them.", "structure": {"cell": {"a": 8.615, "c": 4.99}, "sites": [["La", "2a", 0, 0, 0], ["Ni", "8f", 0.25, 0.25, 0.25], ["Zn", "8i", 0.347, 0, 0], ["Zn", "8j", 0.2683, 0.5, 0]], "relaxed_in": "r²SCAN", "starting_structure": "a calculated one from the Alexandria database"}, "values": {"filled_shells": {"La 5d": {"electrons_per_atom": 3.0, "centre_eV": -2.67, "lower_mark_eV": -6.7, "upper_mark_eV": -0.2}, "La 4f": {"electrons_per_atom": 0.2, "centre_eV": -2.03, "lower_mark_eV": -5.7, "upper_mark_eV": -0.3}, "Ni 3d": {"electrons_per_atom": 9.0, "centre_eV": -1.76, "lower_mark_eV": -3.1, "upper_mark_eV": -0.8}, "Zn 3d": {"electrons_per_atom": 10.0, "centre_eV": -7.46, "lower_mark_eV": -8.0, "upper_mark_eV": -7.0}}, "states_at_the_fermi_level_per_eV_per_atom": 0.61, "mean_states_per_eV_per_atom_in_ranges_from_the_fermi_level": {"−1.5 to 0 eV": 0.85, "−0.3 to 0 eV": 0.62, "0 to 0.3 eV": 0.5, "0 to 1.5 eV": 0.4}, "shares_at_the_fermi_level_percent": {"Ni 3d": 34, "La 5d": 19, "Zn 3d": 2, "La 4f": 1, "the rest": 45}, "states_at_the_fermi_level_per_eV_per_atom_of_its_element": {"La 5d": 1.5, "La 4f": 0.076, "Ni 3d": 0.67, "Zn 3d": 0.016}}, "ground_state": {"method": "r²SCAN", "program": "our DFT code", "energy_above_hull_meV_per_atom": 42, "magnetic_order": "none"}, "notes_on_the_results": {"notes": ["Within 1.5 eV of the Fermi level the density of states, per eV and atom and averaged over about 0.1 eV, is highest (2.04) at the lower end of that range. Within 1.5 eV of the Fermi level it is lowest (0.26) at +1.45 eV.", "The rest of the states lies in shells that aren't named, such as most elements' outer s, or in no orbital, as between the atoms. At the Fermi level it is so large that the named shells are a poor description. Most metals' empty p shells aren't projected on, so their neighbours' counts and shares take in part of that weight."]}, "run_times": {"this_property": ["Our DFT code, r²SCAN single point with density of states (13 atoms, 8×8×8 k-mesh, 15×15×15 k-mesh for the density of states): 34 s on 16 vCPUs (AMD EPYC)."]}}